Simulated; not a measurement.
{"formula": "ScIn(BO3)2", "space_group": "R-3", "property": "point defect", "of": {"defect": "O vacancy"}, "method": {"name": "r²SCAN supercell at one k-point, searched from several starting structures in PBEsol, corrected for its size, and set against HSE06's band edges", "program": "VASP 6.6.1, with our DFT code for the band edges and the permittivity, and pydefect 0.10.1 for the correction", "known_error": "Seven anion vacancies' levels were 0.6 eV from measured ones on average; formation energies were 0.5 eV off for Schottky and Frenkel pairs, nearly all in halides, and a like calculation of neutral oxygen vacancies was 0.8 eV off."}, "notes": ["Charges from +2 to −2 were calculated, in a supercell of 80 atoms whose images lie 9.6 Å apart. There, at one mean-value k-point, away from Γ, VASP relaxed nine defect structures with PBEsol, and then, with r²SCAN, the best at each charge that the defect held. A relaxation stops, often at its first step in the second functional, once it is predicted to gain under 4 meV more in the first or 8 meV in the second, and that gain is counted. One that runs out of steps may have up to 50 meV left. The size correction (after Kumagai and Oba) uses a static permittivity of 10.4 to 10.9 by axis.", "The remaining notes are on the crystal's structure and ground state.", "The gap in r²SCAN is typically 20 to 30% too narrow, by our tests."], "structure": {"cell": {"a": 4.804, "c": 15.387}, "sites": [["Sc", "3a", 0, 0, 0], ["In", "3b", 0, 0, 0.5], ["B", "6c", 0, 0, 0.2503], ["O", "18f", 0.0084, 0.2907, 0.7493]], "relaxed_in": "r²SCAN", "starting_structure": "a calculated one, made by putting other elements into a structure from the Materials Project or the Crystallography Open Database and relaxing it with the learned potential PET-OMat"}, "values": {"host_band_gap_eV": 5.97, "stable_charges": [2, 0, -1, -2], "transition_levels": [{"charges": "+2/0", "above_valence_band_eV": 2.98, "below_conduction_band_eV": 3.0}, {"charges": "0/-1", "above_valence_band_eV": 5.29, "below_conduction_band_eV": 0.69}, {"charges": "-1/-2", "above_valence_band_eV": 5.43, "below_conduction_band_eV": 0.54}], "formation_energy_with_fermi_level_at_valence_band_top_eV": {"+2": -3.2, "+1": -0.01, "0": 2.75, "-1": 8.04, "-2": 13.47}, "formation_energy_with_fermi_level_in_mid_gap_eV": 2.75, "growth_for_these_energies": {"favours_the_defect": "most", "chemical_potentials_from_elements_at_0_K_eV": {"O": -3.32}, "in_equilibrium_with": ["elemental In", "solid InBO₃ from the Materials Project", "solid Sc₃B₅O₁₂ from the Materials Project"]}, "opposite_growth": {"chemical_potentials_from_elements_at_0_K_eV": {"O": -1.1}, "in_equilibrium_with": ["O₂ gas at 1000 K and 1 bar"], "adds_to_formation_energy_eV": 2.22}, "unpaired_electrons": {"+2": 0, "0": 0, "-1": 1, "-2": 0}, "capture_of_a_carrier": {"charge_before": 1, "captures": "hole", "zero_phonon_line_eV": 3.19, "relaxation_energy_eV": 2.0, "mean_phonon_energy_meV": 72, "huang_rhys_factor": 27.8, "classical_barrier_to_nonradiative_capture_eV": 0.18, "emission_peak_if_radiative_eV": 1.19, "emission_width_at_300_K_eV": 0.95}}, "ground_state": {"method": "r²SCAN", "program": "our DFT code", "energy_above_hull_meV_per_atom": 0, "magnetic_order": "none"}, "notes_on_the_results": {"notes": ["Aligned by the mean electrostatic potential, HSE06's valence-band top lies 0.82 eV below r²SCAN's, and its conduction-band bottom 0.31 eV above r²SCAN's, whose gap is 4.85 eV with the supercell's settings. Unless it is said below, a deep level stays put while those edges move, so its depth changes by that edge's shift.", "The level (+2/0) takes more than one electron at once (negative U), and there the charge +1 lies 0.21 eV higher.", "At a charge of +2, its nearest B (at first 1.38 Å away) moves about 0.55 Å outwards. At a charge of 0, its nearest B (at first 1.38 Å away) moves about 0.1 Å inwards. At a charge of −1, with one unpaired electron and 71% of the atoms' spin on one Sc, one In and one B, its nearest B (at first 1.38 Å away) moves about 0.15 Å inwards. At a charge of −2, its nearest B (at first 1.38 Å away) moves about 0.05 Å inwards.", "At a charge of +1 the defect can capture a hole from the valence-band top, which frees 3.19 eV. The atoms then move, by 3.7 amu^½ Å in mass-weighted distance, and give 2.00 eV to phonons, so the emission peaks at 1.19 eV. Of that relaxation, 0.43 eV is the correction for the cell's size, mostly for the ions' polarisation beyond it. The motion and its forces are only those within the cell. By the forces that set off that motion, the phonons' mean energy is 72 meV, and so the Huang–Rhys factor is 28. That makes the band 0.90 eV wide at half its height in the cold, and 0.95 eV at 300 K. The two states' parabolas cross 0.18 eV up, which is the classical barrier to capture without light. Any error in HSE06's gap passes into these energies. This capture is at the level (+2/+1), 3.19 eV above the valence-band top and 2.79 eV below the conduction-band bottom. That isn't among the levels above, since the state at a charge of +1 misses being stable by 0.21 eV where it comes nearest. In that state, with one unpaired electron and 45% of the atoms' spin on one B and one In, its nearest B (at first 1.38 Å away) moves about 0.1 Å outwards. Stiff modes rule the phonons' mean energy, so the Huang–Rhys factor is a lower bound. The hole is taken from its band's edge, though by this method it first traps itself in this crystal, by 0.54 eV, which would lower the zero-phonon line by as much. In our tests in GaN, this method's emission peaks were 0.15 to 0.9 eV too low.", "O₂ is taken as no richer than at 1000 K and 1 bar, and all else is at 0 K. With the Fermi level less than 1.60 eV above the valence-band top its energy is below zero, so it would form until it had pushed the Fermi level back.", "By this method, the last electron at a charge of −1 and −2 is bound hardly more deeply, if at all, than one that traps itself in the perfect crystal, which gains 0.59 eV with its self-interaction avoided. So it may belong or pass to the host, and those charges may not be stable. The charge −1 is stable by only 0.07 eV, which is within this method's error, so it may not be stable at all. HSE06 often makes so wide a gap too narrow, by a few tenths of an eV or, in the widest, by over 2 eV, so levels may lie further from one edge or both than is given, and one just inside the true gap may be missed. The edges' error also passes into the formation energies of charged states, and of those with a shallow or localised carrier."]}, "run_times": {"this_property": ["Our DFT code, r²SCAN single point (10 atoms, 100 k-points): 7 s on 4 vCPUs (Intel Xeon Platinum 8488C).", "Our DFT code, HSE06 single point with band energies (10 atoms, 4×4×4 k-mesh, bands at 1 k-point): 16 s on 16 vCPUs (AMD EPYC).", "Our DFT code, r²SCAN single point with band energies (10 atoms, 196 k-points, bands at 4 k-points): 6 s on 4 vCPUs (Intel Xeon).", "Our DFT code, r²SCAN DFPT Γ-point phonons, permittivity and Born charges with their ground state (10 atoms, 100 k-points, further k-points of its own for the field's response): 15 s on 16 vCPUs (AMD EPYC).", "pydefect, finite-size charge corrections, 14 runs: 2 to 3 s each on 4 vCPUs (AMD EPYC), summing to 38 s.", "Its runs, timed or not, include those on the perfect crystal, and any on an element, but not those behind its hull of competing phases."]}}